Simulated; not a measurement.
{"material": "amorphous SiO₂/largely crystalline HfO₂ with an oxide layer of 50% Li and 50% Ta", "family": "dipole layers between amorphous silica and largely crystalline hafnia", "design": {"dopant": "Li", "codopant": "Ta", "share": 50}, "added_cations_1e14_per_cm2": {"Li": 3.63, "Ta": 3.63}, "method": "Learned potentials made this structure. NEP89 quenched the two films, and PET-MAD relaxed them, and then, with every mass set to 25 u, melted the middle of the stack at 5000 K, held it at 3200 K for 4.5 ps, cooled it to 1400 K in 9 ps and then to 100 K, and relaxed it. r²SCAN at 500 eV (PAW, Γ point, dipole correction) then relaxed it for up to 12 steps, towards 0.12 eV/Å. Atoms tagged 0 stayed where the potentials put them, and those tagged 2 moved as one body. The undoped stacks' and crystalline oxides' values were calculated beforehand in the DFT code, with the same PAW files. A threshold shift is the vacuum step of a blank, which is the same stack with a layer of HfO₂, less this stack's.", "check_against_measurements": "This method missed its check: for six elements, differences between mean shifts were 0.32 V off, where 0.25 was allowed and predicting no change gives 0.44. That supports a large change's direction, and not its size. The other quantities are unchecked. No measured shift was compared for Li.", "limits": "There is no silicon channel, gate metal or fixed charge, and the layer was put at the interface by hand. The potentials have no explicit long-range electrostatics. PET-MAD's energies favour large dipoles more than r²SCAN's do, so it probably exaggerates differences between layers. The slab's free faces can set its gap. The melt's height is fixed by an assumed volume for each oxide, which the added thickness mostly repeats.", "note": "This is one small glass. Its step scatters from glass to glass by 0.6 to 1.2 V, depending on the layer, so only the mean of many is a prediction. A state's shares are as the DFT code divides it among the atoms, and another division would give other shares.", "zero_of_the_shifts": "The blank only adds HfO₂ to HfO₂, which should shift nothing, yet its vacuum step lies 0.26 ± 0.05 V from that of the stack with no layer, for an unknown cause. So the zero of these shifts is unsure by about that much, and those from the blank were mostly more negative than the measured ones.", "threshold_shift_of_all_cells_V": {"mean": -0.584, "standard_error": 0.069, "cells": 128, "mean_from_the_stack_with_no_layer": -0.319}, "r2SCAN": {"vacuum_step_hafnia_less_silica_eV": -0.82, "slab_gap_eV": 4.214, "highest_filled_state_shares": {"O": 0.94, "Si": 0.0, "Hf": 0.06, "Ta": 0.0, "Li": 0.0}, "lowest_empty_state_shares": {"O": 0.37, "Si": 0.0, "Hf": 0.24, "Ta": 0.39, "Li": 0.0}, "threshold_shift_V": -0.519, "largest_force_left_eV_per_angstrom": 0.093, "dopants": {"Li": {"effective_coordination_number": 2.5, "oxygen_bond_angstrom": 1.929, "share_of_its_oxygens_on_Si": 0.8, "share_of_its_oxygens_on_Hf": 0.2}, "Ta": {"effective_coordination_number": 5.21, "oxygen_bond_angstrom": 1.936, "share_of_its_oxygens_on_Si": 0.5, "share_of_its_oxygens_on_Hf": 0.4}}, "Si_O_Si_bridges": 40, "oxygens_on_one_Si": 16, "O_O_bonds": 0}, "structure_from_the_learned_potentials": {"cell_angstrom": [10.5, 10.5, 29.0], "elements": "O Si O O O O Si O O O Si O O O Si O O Si O Si O Si O O O Si O Si Si O Si Si O O O O Si O O O O O Si O O O O O Si Si Si Si O O O O O O O O Si O O Si Si Si O O Si O Si O Hf O O O Hf Hf Hf O O O Hf Hf O O O Hf Hf O O Hf O O O O Hf O O Hf Hf Hf O O O O O O Hf O Hf O O O O O Hf O Hf Hf O Hf O Hf O O O O O O Hf O Hf O O O O O Hf Hf O O O O Ta Li O O O O Ta O Li O O O Ta O O Li Li O O Ta", "tags": "10101111011001011011101010001011110111000010000100101010010000010110110022222221112212211212111112211222112221112121212121212121221122121211121111111111111111111111", "positions_angstrom": [[10.051, 4.862, 15.47], [9.276, 6.598, 8.966], [1.2, 9.407, 10.119], [2.996, 5.014, 5.249], [9.291, 6.322, 13.155], [6.952, 9.584, 16.725], [2.013, 4.611, 11.909], [8.152, 2.438, 11.108], [1.563, 6.036, 6.98], [8.945, 6.045, 10.479], [10.437, 9.706, 11.108], [9.256, 2.443, 7.534], [2.486, 1.594, 8.974], [6.873, 0.106, 11.236], [8.118, 1.306, 7.423], [5.35, 3.657, 14.32], [6.217, 1.501, 13.336], [5.619, 5.34, 8.52], [2.449, 3.882, 10.509], [2.8, 9.297, 10.421], [8.876, 3.822, 17.72], [3.418, 9.474, 7.504], [1.575, 3.5, 13.014], [8.483, 7.932, 8.448], [3.669, 7.711, 14.203], [4.455, 5.193, 5.952], [5.246, 6.572, 5.59], [1.819, 4.564, 6.317], [6.235, 3.9, 15.667], [4.248, 5.209, 7.61], [4.821, 2.161, 13.916], [1.615, 2.701, 9.792], [9.958, 8.185, 11.508], [3.339, 5.522, 12.122], [0.328, 7.123, 8.913], [5.169, 9.571, 13.004], [6.484, 10.477, 12.794], [3.331, 7.742, 10.671], [0.644, 3.569, 8.821], [4.739, 2.2, 7.666], [10.146, 8.079, 6.539], [4.772, 8.794, 6.928], [9.956, 6.597, 11.706], [6.522, 4.073, 8.001], [7.016, 1.912, 6.389], [3.622, 9.763, 9.106], [6.17, 6.789, 8.048], [0.4, 10.413, 12.495], [5.922, 2.996, 6.91], [5.887, 7.631, 6.675], [7.94, 1.019, 10.384], [8.675, 8.676, 7.022], [9.278, 0.044, 10.315], [8.685, 10.321, 7.071], [0.96, 1.867, 10.997], [0.257, 4.085, 6.214], [2.465, 3.141, 6.838], [0.79, 5.698, 11.638], [2.119, 8.528, 7.357], [7.323, 1.287, 8.838], [10.026, 3.853, 7.667], [3.101, 0.407, 6.77], [5.366, 3.873, 5.65], [5.052, 8.013, 13.474], [0.922, 7.451, 7.419], [9.178, 3.671, 16.12], [5.367, 7.097, 12.17], [9.201, 5.213, 8.068], [4.255, 6.474, 11.18], [5.116, 5.572, 10.059], [3.167, 1.871, 7.518], [7.318, 8.254, 6.185], [9.75, 2.417, 22.221], [8.395, 9.421, 23.681], [3.144, 5.917, 23.691], [8.395, 5.916, 23.683], [9.763, 5.916, 22.214], [7.093, 4.164, 23.32], [9.762, 9.418, 22.212], [6.373, 3.888, 19.244], [9.513, 0.557, 18.066], [4.28, 9.612, 20.035], [1.848, 7.666, 23.321], [7.1, 7.667, 23.312], [9.502, 5.888, 20.137], [8.336, 0.681, 21.731], [5.945, 2.419, 23.749], [0.202, 2.444, 18.25], [3.121, 7.554, 19.56], [3.086, 4.159, 21.74], [10.237, 2.457, 16.116], [1.84, 0.669, 23.328], [9.275, 2.468, 19.941], [9.747, 7.912, 17.945], [1.787, 6.159, 19.885], [4.004, 4.022, 18.176], [8.572, 7.645, 19.514], [0.692, 2.417, 23.751], [5.615, 4.164, 21.936], [8.286, 0.463, 19.64], [2.491, 4.341, 19.585], [4.51, 5.917, 22.219], [0.367, 4.164, 21.938], [5.955, 5.922, 23.741], [1.481, 9.274, 16.317], [6.516, 1.081, 18.919], [3.099, 7.669, 21.737], [5.614, 0.671, 21.936], [4.498, 2.418, 22.228], [1.154, 4.11, 18.126], [2.815, 0.716, 19.647], [4.312, 5.834, 20.089], [5.956, 9.415, 23.742], [7.222, 9.206, 19.4], [5.625, 7.668, 21.925], [7.286, 6.17, 18.932], [7.093, 0.67, 23.32], [5.977, 2.69, 16.718], [4.51, 9.419, 22.22], [5.365, 5.771, 18.279], [3.136, 2.42, 23.709], [2.886, 0.411, 16.206], [8.337, 4.158, 21.732], [8.298, 4.397, 19.578], [0.703, 5.92, 23.745], [1.597, 0.952, 17.75], [3.144, 9.42, 23.692], [4.225, 2.267, 20.132], [0.366, 0.671, 21.937], [3.085, 0.681, 21.742], [2.8, 7.706, 15.98], [4.11, 0.9, 17.982], [1.842, 4.164, 23.327], [8.387, 2.419, 23.7], [1.785, 0.877, 14.427], [0.377, 7.668, 21.928], [8.227, 6.896, 15.893], [8.35, 7.669, 21.727], [0.335, 9.52, 18.028], [5.514, 9.656, 18.241], [9.678, 9.442, 20.1], [0.702, 9.414, 23.744], [1.598, 2.342, 19.891], [1.875, 9.282, 19.288], [1.982, 1.271, 12.568], [8.426, 4.042, 10.335], [5.902, 5.274, 16.404], [7.639, 9.908, 13.771], [7.81, 3.64, 15.209], [6.239, 7.734, 14.528], [9.855, 6.709, 14.932], [3.735, 2.085, 12.741], [0.944, 3.504, 14.825], [2.946, 10.352, 11.66], [4.262, 1.405, 15.204], [4.043, 9.303, 16.589], [7.662, 8.679, 15.3], [1.189, 6.869, 15.127], [3.183, 6.663, 17.6], [7.64, 2.711, 12.917], [0.324, 9.986, 14.336], [5.138, 7.744, 18.53], [9.599, 8.683, 14.916], [5.269, 2.542, 18.472]]}, "structure_after_r2SCAN": {"cell_angstrom": [10.5, 10.5, 29.0], "elements": "O Si O O O O Si O O O Si O O O Si O O Si O Si O Si O O O Si O Si Si O Si Si O O O O Si O O O O O Si O O O O O Si Si Si Si O O O O O O O O Si O O Si Si Si O O Si O Si O Hf O O O Hf Hf Hf O O O Hf Hf O O O Hf Hf O O Hf O O O O Hf O O Hf Hf Hf O O O O O O Hf O Hf O O O O O Hf O Hf Hf O Hf O Hf O O O O O O Hf O Hf O O O O O Hf Hf O O O O Ta Li O O O O Ta O Li O O O Ta O O Li Li O O Ta", "tags": "10101111011001011011101010001011110111000010000100101010010000010110110022222221112212211212111112211222112221112121212121212121221122121211121111111111111111111111", "positions_angstrom": [[10.214, 4.871, 15.409], [9.276, 6.598, 8.966], [1.259, 9.385, 10.136], [2.996, 5.014, 5.249], [9.403, 6.331, 13.156], [7.153, 9.639, 16.613], [2.075, 4.634, 11.868], [8.24, 2.413, 11.101], [1.563, 6.036, 6.98], [8.979, 6.056, 10.488], [10.492, 9.72, 11.105], [9.256, 2.443, 7.534], [2.486, 1.594, 8.974], [6.933, 0.072, 11.16], [8.118, 1.306, 7.423], [5.536, 3.668, 14.201], [6.324, 1.477, 13.258], [5.619, 5.34, 8.52], [2.489, 3.907, 10.46], [2.854, 9.288, 10.439], [9.071, 3.791, 17.608], [3.418, 9.474, 7.504], [1.664, 3.523, 12.978], [8.483, 7.932, 8.448], [3.792, 7.688, 14.104], [4.455, 5.193, 5.952], [5.246, 6.572, 5.59], [1.819, 4.564, 6.317], [6.448, 3.879, 15.54], [4.248, 5.209, 7.61], [4.95, 2.186, 13.814], [1.634, 2.718, 9.786], [9.999, 8.202, 11.496], [3.405, 5.524, 12.112], [0.328, 7.123, 8.913], [5.28, 9.549, 12.947], [6.589, 10.455, 12.724], [3.408, 7.748, 10.686], [0.644, 3.569, 8.821], [4.739, 2.2, 7.666], [10.146, 8.079, 6.539], [4.772, 8.794, 6.928], [10.019, 6.616, 11.692], [6.522, 4.073, 8.001], [7.016, 1.912, 6.389], [3.622, 9.763, 9.106], [6.17, 6.789, 8.048], [0.479, 10.436, 12.477], [5.922, 2.996, 6.91], [5.887, 7.631, 6.675], [7.999, 1.012, 10.356], [8.675, 8.676, 7.022], [9.348, 0.048, 10.28], [8.685, 10.321, 7.071], [0.996, 1.897, 11.002], [0.257, 4.085, 6.214], [2.465, 3.141, 6.838], [0.856, 5.72, 11.586], [2.119, 8.528, 7.357], [7.323, 1.287, 8.838], [10.026, 3.853, 7.667], [3.101, 0.407, 6.77], [5.366, 3.873, 5.65], [5.194, 7.995, 13.42], [0.922, 7.451, 7.419], [9.37, 3.642, 16.01], [5.49, 7.064, 12.124], [9.201, 5.213, 8.068], [4.325, 6.473, 11.179], [5.141, 5.552, 10.055], [3.167, 1.871, 7.518], [7.318, 8.254, 6.185], [9.985, 2.427, 22.092], [8.63, 9.431, 23.552], [3.379, 5.927, 23.562], [8.63, 5.927, 23.554], [9.998, 5.926, 22.085], [7.328, 4.175, 23.191], [9.998, 9.428, 22.084], [6.594, 3.894, 19.12], [9.725, 0.567, 17.942], [4.515, 9.636, 19.919], [2.083, 7.677, 23.192], [7.335, 7.678, 23.184], [9.73, 5.891, 20.005], [8.571, 0.691, 21.602], [6.18, 2.429, 23.62], [0.422, 2.454, 18.149], [3.356, 7.561, 19.447], [3.322, 4.17, 21.611], [10.451, 2.45, 15.999], [2.075, 0.679, 23.199], [9.506, 2.479, 19.827], [9.995, 7.9, 17.815], [2.022, 6.164, 19.751], [4.231, 4.024, 18.035], [8.804, 7.638, 19.382], [0.928, 2.427, 23.622], [5.85, 4.175, 21.807], [8.506, 0.475, 19.513], [2.727, 4.35, 19.454], [4.746, 5.928, 22.09], [0.602, 4.175, 21.809], [6.19, 5.932, 23.612], [1.682, 9.272, 16.228], [6.731, 1.087, 18.826], [3.334, 7.68, 21.608], [5.849, 0.681, 21.808], [4.733, 2.429, 22.099], [1.396, 4.107, 17.982], [3.038, 0.728, 19.538], [4.541, 5.827, 19.958], [6.191, 9.426, 23.614], [7.462, 9.21, 19.26], [5.86, 7.679, 21.796], [7.515, 6.177, 18.81], [7.328, 0.68, 23.191], [6.204, 2.668, 16.59], [4.745, 9.429, 22.092], [5.59, 5.782, 18.147], [3.371, 2.43, 23.58], [3.086, 0.403, 16.128], [8.572, 4.168, 21.603], [8.511, 4.405, 19.463], [0.938, 5.931, 23.616], [1.807, 0.95, 17.663], [3.379, 9.43, 23.564], [4.446, 2.286, 20.006], [0.602, 0.682, 21.808], [3.32, 0.691, 21.613], [2.991, 7.701, 15.902], [4.324, 0.911, 17.863], [2.077, 4.174, 23.198], [8.622, 2.429, 23.571], [1.937, 0.878, 14.379], [0.612, 7.678, 21.799], [8.371, 6.924, 15.846], [8.585, 7.68, 21.598], [0.541, 9.533, 17.945], [5.739, 9.661, 18.135], [9.916, 9.451, 19.962], [0.938, 9.425, 23.615], [1.815, 2.355, 19.782], [2.113, 9.282, 19.175], [2.078, 1.294, 12.536], [8.489, 4.052, 10.401], [6.148, 5.255, 16.282], [7.78, 9.892, 13.655], [8.018, 3.586, 15.062], [6.369, 7.738, 14.485], [10.022, 6.726, 14.916], [3.838, 2.123, 12.66], [1.168, 3.566, 14.82], [3.034, 10.36, 11.653], [4.397, 1.47, 15.124], [4.246, 9.303, 16.477], [7.825, 8.69, 15.204], [1.359, 6.86, 15.104], [3.444, 6.649, 17.488], [7.803, 2.672, 12.942], [0.47, 10.034, 14.325], [5.37, 7.757, 18.43], [9.767, 8.699, 14.85], [5.495, 2.547, 18.346]]}, "run_times": ["melt and quench of 2 cells with the learned potential PET-MAD, 64 runs (164 atoms): 1,994 to 6,087 s each on 4 vCPUs (AMD EPYC, Intel Xeon).", "r²SCAN relaxation, 128 runs (164 atoms): 133 to 857 s each on 16 vCPUs (AMD EPYC, Intel Xeon).", "HSE06 single point, 4 runs (164 atoms): 592 to 781 s each on 16 vCPUs (AMD EPYC, Intel Xeon)."]}